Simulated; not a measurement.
{"series": "Adatoms on bare CoSi₂(111), ending in a Si–Co–Si trilayer", "what_changes": "the adatom", "about": "These values are gathered from the members' own records, and the series may have further members that aren't given here. A pair of members is compared in the methods that have both. The methods disagree on it if two put it in opposite orders, each by more than any stated margin, and it's otherwise too close to tell if one is within that margin. Signs are counted likewise. A percentage is null where the mean size is within the margin. Agreement between methods doesn't show that they're right.", "quantities": [{"quantity": "barrier for hopping, in the easiest direction, in eV", "methods_and_checks": ["Plane-wave PAW in the DFT code. Sites and paths were searched on a learned potential that was corrected to each member's first method, and were converged in every semilocal one, while any hybrid's values are single points. A barrier for hopping is the highest saddle on the lowest route that was found from the adatom's lowest site to a copy of it, less that site's energy. On flat faces, mostly of metals, r²SCAN+rVV10's barriers have a median error of 26% against 87 measurements, which misses our mark of 20%. Only 9 of them weren't on metals."], "members": [{"member": "H", "r²SCAN+rVV10": 0.501, "rev-vdW-DF2": 0.505, "RPBE": 0.531}, {"member": "B", "note": "Its own record lists a doubt.", "r²SCAN+rVV10": 1.198, "rev-vdW-DF2": 1.084, "RPBE": 1.256}, {"member": "C", "r²SCAN+rVV10": 0.632, "rev-vdW-DF2": 0.665, "RPBE": 0.698}, {"member": "N", "r²SCAN+rVV10": 0.692, "rev-vdW-DF2": 0.582, "RPBE": 0.554}, {"member": "O", "r²SCAN+rVV10": 0.542, "rev-vdW-DF2": 0.538, "RPBE": 0.487}, {"member": "F", "r²SCAN+rVV10": 1.294, "rev-vdW-DF2": 1.106, "RPBE": 1.113}, {"member": "Na", "r²SCAN+rVV10": 0.186, "rev-vdW-DF2": 0.151, "RPBE": 0.159}, {"member": "Mg", "r²SCAN+rVV10": 0.798, "rev-vdW-DF2": 0.622, "RPBE": 0.734}, {"member": "Al", "r²SCAN+rVV10": 1.104, "rev-vdW-DF2": 0.812, "RPBE": 0.994}, {"member": "Si", "r²SCAN+rVV10": 0.845, "rev-vdW-DF2": 0.57, "RPBE": 0.674}, {"member": "P", "r²SCAN+rVV10": 0.335, "rev-vdW-DF2": 0.311, "RPBE": 0.404}, {"member": "S", "r²SCAN+rVV10": 0.242, "rev-vdW-DF2": 0.373, "RPBE": 0.395}, {"member": "Cl", "r²SCAN+rVV10": 0.299, "rev-vdW-DF2": 0.171, "RPBE": 0.179}, {"member": "Ti", "r²SCAN+rVV10": 1.73, "rev-vdW-DF2": 1.537, "RPBE": 1.612}, {"member": "V", "r²SCAN+rVV10": 1.743, "rev-vdW-DF2": 1.858, "RPBE": 1.823}, {"member": "Cr", "note": "Its own record lists a doubt.", "r²SCAN+rVV10": 1.159, "rev-vdW-DF2": 1.284, "RPBE": 1.147}, {"member": "Mn", "r²SCAN+rVV10": 1.204, "rev-vdW-DF2": 1.273, "RPBE": 1.215}, {"member": "Fe", "r²SCAN+rVV10": 1.748, "rev-vdW-DF2": 1.731, "RPBE": 1.698}, {"member": "Co", "r²SCAN+rVV10": 1.72, "rev-vdW-DF2": 1.847, "RPBE": 1.727}, {"member": "Ni", "note": "Its own record lists a doubt.", "r²SCAN+rVV10": 1.882, "rev-vdW-DF2": 1.651, "RPBE": 1.602}, {"member": "Cu", "r²SCAN+rVV10": 1.174, "rev-vdW-DF2": 0.914, "RPBE": 0.908}, {"member": "Ga", "r²SCAN+rVV10": 0.642}, {"member": "Ge", "r²SCAN+rVV10": 0.627, "rev-vdW-DF2": 0.592, "RPBE": 0.662}, {"member": "Y", "r²SCAN+rVV10": 0.998, "rev-vdW-DF2": 0.867, "RPBE": 0.923}, {"member": "Zr", "r²SCAN+rVV10": 1.655, "rev-vdW-DF2": 1.482, "RPBE": 1.559}, {"member": "Nb", "r²SCAN+rVV10": 2.324, "rev-vdW-DF2": 2.104, "RPBE": 2.174}, {"member": "Mo", "r²SCAN+rVV10": 2.49, "rev-vdW-DF2": 2.471, "RPBE": 2.42}, {"member": "Ru", "note": "Its own record lists a doubt.", "r²SCAN+rVV10": 2.267, "rev-vdW-DF2": 2.302, "RPBE": 2.117}, {"member": "Rh", "r²SCAN+rVV10": 1.963, "rev-vdW-DF2": 1.776, "RPBE": 1.643}, {"member": "Pd", "r²SCAN+rVV10": 1.161, "rev-vdW-DF2": 1.004, "RPBE": 0.897}, {"member": "Ag", "r²SCAN+rVV10": 0.476, "rev-vdW-DF2": 0.395, "RPBE": 0.339}, {"member": "In", "note": "Its own record lists a doubt.", "r²SCAN+rVV10": 0.438, "rev-vdW-DF2": 0.358, "RPBE": 0.341}, {"member": "Sn", "r²SCAN+rVV10": 0.625, "rev-vdW-DF2": 0.594, "RPBE": 0.649}, {"member": "Sb", "r²SCAN+rVV10": 0.595, "rev-vdW-DF2": 0.55, "RPBE": 0.637}, {"member": "Hf", "r²SCAN+rVV10": 1.757, "rev-vdW-DF2": 1.494, "RPBE": 1.585}, {"member": "Ta", "r²SCAN+rVV10": 2.549, "rev-vdW-DF2": 2.236, "RPBE": 2.333}, {"member": "W", "r²SCAN+rVV10": 2.979, "rev-vdW-DF2": 2.731, "RPBE": 2.757}, {"member": "Re", "r²SCAN+rVV10": 2.991, "rev-vdW-DF2": 2.947, "RPBE": 2.829}, {"member": "Os", "r²SCAN+rVV10": 2.909, "rev-vdW-DF2": 2.819, "RPBE": 2.686}, {"member": "Ir", "r²SCAN+rVV10": 2.39, "rev-vdW-DF2": 2.182, "RPBE": 2.088}, {"member": "Au", "note": "Its own record lists a doubt.", "r²SCAN+rVV10": 0.563, "rev-vdW-DF2": 0.426, "RPBE": 0.386}, {"member": "Pb", "r²SCAN+rVV10": 0.629, "rev-vdW-DF2": 0.607, "RPBE": 0.635}, {"member": "Bi", "r²SCAN+rVV10": 0.625, "rev-vdW-DF2": 0.582, "RPBE": 0.656}], "agreement": {"margin": 0.02, "all methods": {"on_each_member's_sign": {"agree": 42, "disagree": 0}, "on_each_pair's_order": {"agree": 778, "disagree": 46, "too_close_to_tell": 37}}, "rev-vdW-DF2 against r²SCAN+rVV10": {"on_each_member's_sign": {"agree": 42, "disagree": 0}, "on_each_pair's_order": {"agree": 798, "disagree": 29, "too_close_to_tell": 34}, "mean_difference": -0.0937, "mean_absolute_difference_as_percent_of_the_mean_size": 9.6, "mean_absolute_difference_in_changes_between_members_as_percent_of_their_mean_size": 15.1}, "RPBE against r²SCAN+rVV10": {"on_each_member's_sign": {"agree": 42, "disagree": 0}, "on_each_pair's_order": {"agree": 793, "disagree": 34, "too_close_to_tell": 34}, "mean_difference": -0.0908, "mean_absolute_difference_as_percent_of_the_mean_size": 9.3, "mean_absolute_difference_in_changes_between_members_as_percent_of_their_mean_size": 14.7}}}, {"quantity": "adsorption energy, in eV", "methods_and_checks": ["Plane-wave PAW in the DFT code. Sites and paths were searched on a learned potential that was corrected to each member's first method, and were converged in every semilocal one, while any hybrid's values are single points. An adsorption energy is from the clean slab and the free atom, and is negative where the atom binds. Against 26 measured adsorption energies of metal atoms, nearly all on metals, r²SCAN+rVV10's median error is 26% (0.53 eV; always guessing the measured median gives 15%), and it binds too strongly in 21. That misses our mark of 10%."], "members": [{"member": "H", "r²SCAN+rVV10": -2.952, "rev-vdW-DF2": -2.891, "RPBE": -2.652}, {"member": "B", "note": "Its own record lists a doubt.", "r²SCAN+rVV10": -6.093, "rev-vdW-DF2": -5.8, "RPBE": -5.626}, {"member": "C", "r²SCAN+rVV10": -6.172, "rev-vdW-DF2": -6.273, "RPBE": -5.814}, {"member": "N", "r²SCAN+rVV10": -4.762, "rev-vdW-DF2": -4.926, "RPBE": -4.243}, {"member": "O", "r²SCAN+rVV10": -5.534, "rev-vdW-DF2": -5.623, "RPBE": -5.054}, {"member": "F", "r²SCAN+rVV10": -4.886, "rev-vdW-DF2": -4.89, "RPBE": -4.414}, {"member": "Na", "r²SCAN+rVV10": -2.865, "rev-vdW-DF2": -2.47, "RPBE": -2.311}, {"member": "Mg", "r²SCAN+rVV10": -3.21, "rev-vdW-DF2": -2.488, "RPBE": -2.324}, {"member": "Al", "r²SCAN+rVV10": -4.769, "rev-vdW-DF2": -4.044, "RPBE": -3.814}, {"member": "Si", "r²SCAN+rVV10": -5.31, "rev-vdW-DF2": -4.806, "RPBE": -4.495}, {"member": "P", "r²SCAN+rVV10": -4.175, "rev-vdW-DF2": -4.082, "RPBE": -3.697}, {"member": "S", "r²SCAN+rVV10": -4.457, "rev-vdW-DF2": -4.379, "RPBE": -3.893}, {"member": "Cl", "r²SCAN+rVV10": -3.42, "rev-vdW-DF2": -3.235, "RPBE": -2.759}, {"member": "Ti", "r²SCAN+rVV10": -6.476, "rev-vdW-DF2": -6.531, "RPBE": -6.009}, {"member": "V", "r²SCAN+rVV10": -5.714, "rev-vdW-DF2": -5.929, "RPBE": -5.344}, {"member": "Cr", "note": "Its own record lists a doubt.", "r²SCAN+rVV10": -4.149, "rev-vdW-DF2": -4.158, "RPBE": -3.612}, {"member": "Mn", "r²SCAN+rVV10": -4.554, "rev-vdW-DF2": -4.362, "RPBE": -3.929}, {"member": "Fe", "r²SCAN+rVV10": -5.553, "rev-vdW-DF2": -5.397, "RPBE": -4.829}, {"member": "Co", "r²SCAN+rVV10": -5.519, "rev-vdW-DF2": -5.572, "RPBE": -4.875}, {"member": "Ni", "note": "Its own record lists a doubt.", "r²SCAN+rVV10": -5.747, "rev-vdW-DF2": -5.643, "RPBE": -5.018}, {"member": "Cu", "r²SCAN+rVV10": -4.781, "rev-vdW-DF2": -4.058, "RPBE": -3.645}, {"member": "Ga", "r²SCAN+rVV10": -3.832, "rev-vdW-DF2": -3.25, "RPBE": -2.861}, {"member": "Ge", "r²SCAN+rVV10": -4.778, "rev-vdW-DF2": -4.536, "RPBE": -4.108}, {"member": "Y", "r²SCAN+rVV10": -6.619, "rev-vdW-DF2": -6.067, "RPBE": -5.569}, {"member": "Zr", "r²SCAN+rVV10": -7.626, "rev-vdW-DF2": -7.512, "RPBE": -6.883}, {"member": "Nb", "r²SCAN+rVV10": -7.54, "rev-vdW-DF2": -7.623, "RPBE": -6.835}, {"member": "Mo", "r²SCAN+rVV10": -6.008, "rev-vdW-DF2": -6.412, "RPBE": -5.489}, {"member": "Ru", "note": "Its own record lists a doubt.", "r²SCAN+rVV10": -6.938, "rev-vdW-DF2": -7.139, "RPBE": -6.158}, {"member": "Rh", "r²SCAN+rVV10": -6.665, "rev-vdW-DF2": -6.762, "RPBE": -5.846}, {"member": "Pd", "r²SCAN+rVV10": -5.428, "rev-vdW-DF2": -4.874, "RPBE": -4.145}, {"member": "Ag", "r²SCAN+rVV10": -3.436, "rev-vdW-DF2": -2.941, "RPBE": -2.376}, {"member": "In", "note": "Its own record lists a doubt.", "r²SCAN+rVV10": -3.468, "rev-vdW-DF2": -3.117, "RPBE": -2.668}, {"member": "Sn", "r²SCAN+rVV10": -4.63, "rev-vdW-DF2": -4.367, "RPBE": -3.865}, {"member": "Sb", "r²SCAN+rVV10": -4.011, "rev-vdW-DF2": -3.863, "RPBE": -3.284}, {"member": "Hf", "r²SCAN+rVV10": -7.94, "rev-vdW-DF2": -7.272, "RPBE": -6.716}, {"member": "Ta", "r²SCAN+rVV10": -8.658, "rev-vdW-DF2": -8.166, "RPBE": -7.509}, {"member": "W", "r²SCAN+rVV10": -7.735, "rev-vdW-DF2": -7.817, "RPBE": -6.869}, {"member": "Re", "r²SCAN+rVV10": -7.479, "rev-vdW-DF2": -7.288, "RPBE": -6.402}, {"member": "Os", "r²SCAN+rVV10": -8.195, "rev-vdW-DF2": -8.125, "RPBE": -7.171}, {"member": "Ir", "r²SCAN+rVV10": -7.972, "rev-vdW-DF2": -7.922, "RPBE": -6.939}, {"member": "Au", "note": "Its own record lists a doubt.", "r²SCAN+rVV10": -4.16, "rev-vdW-DF2": -3.611, "RPBE": -2.914}, {"member": "Pb", "r²SCAN+rVV10": -4.466, "rev-vdW-DF2": -4.263, "RPBE": -3.721}, {"member": "Bi", "r²SCAN+rVV10": -3.801, "rev-vdW-DF2": -3.756, "RPBE": -3.127}], "agreement": {"margin": 0.02, "all methods": {"on_each_member's_sign": {"agree": 43, "disagree": 0}, "on_each_pair's_order": {"agree": 843, "disagree": 42, "too_close_to_tell": 18}}, "rev-vdW-DF2 against r²SCAN+rVV10": {"on_each_member's_sign": {"agree": 43, "disagree": 0}, "on_each_pair's_order": {"agree": 849, "disagree": 34, "too_close_to_tell": 20}, "mean_difference": 0.192, "mean_absolute_difference_as_percent_of_the_mean_size": 4.9, "mean_absolute_difference_in_changes_between_members_as_percent_of_their_mean_size": 18.2}, "RPBE against r²SCAN+rVV10": {"on_each_member's_sign": {"agree": 43, "disagree": 0}, "on_each_pair's_order": {"agree": 859, "disagree": 29, "too_close_to_tell": 15}, "mean_difference": 0.76, "mean_absolute_difference_as_percent_of_the_mean_size": 14.1, "mean_absolute_difference_in_changes_between_members_as_percent_of_their_mean_size": 16.4}}}]}